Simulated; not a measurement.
{"formula": "C7H6AgI2NS", "space_group": "P2_1/c", "property": "orbital make-up of the electronic states", "method": {"name": "r²SCAN+rVV10, with Löwdin's projections of the states", "program": "our DFT code", "known_error": "In our tests on 61 crystals, our DFT code and VASP agreed within 0.05 eV on a centre and 1 point on a share nine times in ten, but another choice of orbitals often changes a share by 10 to 60% of itself, and typically moves a centre by 0.1 eV, or by 0.3 for an early metal's d and 0.7 for a metal's p."}, "notes": ["Our DFT code projects the states on free atoms' orbitals, made orthogonal by Löwdin's method, and our own script averages over energy, so counts and shares are approximate.", "A shell's centre is the mean energy of the middle 80% of its filled states, over all its element's atoms, and its marks are the means around their 10% and 90% points. Its count includes its share of the bonds, so a formally empty shell has one too.", "Energies are from the valence-band top, and states are counted down to −12 eV. A shell may have gaps between its marks, so its centre is a mean and needn't be a level. Weight in a distant band can pull a mark far out, and the centre too.", "The shares of the highest filled and the lowest empty state are means over any states that are degenerate with them. Those within 0.3 eV can differ, since a flatter band nearby can outweigh that state.", "The rest of the states lies in shells that aren't named, such as most elements' outer s, or in no orbital, as between the atoms. Most metals' empty p shells aren't projected on, so their neighbours' counts and shares take in part of that weight.", "These states are calculated without spin–orbit coupling, which would split I 5p.", "The remaining notes are on the crystal's structure and ground state.", "r²SCAN+rVV10 puts Cu's and Ag's filled d levels too high, so such a compound's gap is typically 0.6 to 1.1 eV too narrow, and can close.", "With spin–orbit coupling a gap in r²SCAN+rVV10 is usually too narrow, so it needn't be nearer the real one than the gap without."], "caution": "Some of these results are doubtful; see the notes after them.", "structure": {"cell": {"a": 10.548, "b": 13.662, "c": 7.584, "beta": 100.65}, "sites": [["Ag", "4e", 0.1413, 0.2422, 0.153], ["C", "4e", 0.1565, 0.6067, 0.12], ["C", "4e", 0.2893, 0.5874, 0.3896], ["C", "4e", 0.33, 0.5579, 0.5665], ["C", "4e", 0.3683, 0.6429, 0.2978], ["C", "4e", 0.4522, 0.5863, 0.65], ["C", "4e", 0.4914, 0.6708, 0.3825], ["C", "4e", 0.4683, 0.1417, 0.941], ["N", "4e", 0.1708, 0.5696, 0.2823], ["H", "4e", 0.0689, 0.5992, 0.0212], ["H", "4e", 0.1018, 0.5257, 0.3221], ["H", "4e", 0.268, 0.5145, 0.635], ["H", "4e", 0.3723, 0.1619, 0.8724], ["H", "4e", 0.4459, 0.2131, 0.1863], ["H", "4e", 0.4878, 0.5648, 0.7879], ["S", "4e", 0.2875, 0.6684, 0.0811], ["I", "4e", 0.0094, 0.639, 0.6435], ["I", "4e", 0.2538, 0.1213, 0.4416]], "relaxed_in": "r²SCAN+rVV10", "starting_structure": "a measured one from the Crystallography Open Database"}, "values": {"filled_shells": {"Ag 4d": {"electrons_per_atom": 9.9, "centre_eV": -2.62, "lower_mark_eV": -3.3, "upper_mark_eV": -0.8}, "C 2p": {"electrons_per_atom": 2.7, "centre_eV": -5.71, "lower_mark_eV": -9.9, "upper_mark_eV": -1.9}, "N 2p": {"electrons_per_atom": 3.0, "centre_eV": -7.61, "lower_mark_eV": -11.7, "upper_mark_eV": -3.4}, "H 1s": {"electrons_per_atom": 0.6, "centre_eV": -6.92, "lower_mark_eV": -10.6, "upper_mark_eV": -4.3}, "S 3p": {"electrons_per_atom": 3.6, "centre_eV": -5.03, "lower_mark_eV": -8.7, "upper_mark_eV": -2.5}, "I 5p": {"electrons_per_atom": 5.6, "centre_eV": -1.54, "lower_mark_eV": -3.2, "upper_mark_eV": -0.3}}, "shares_within_0.3_eV_of_the_valence_band_top_percent": {"I 5p": 72, "Ag 4d": 25, "C 2p": 1, "the rest": 2}, "shares_within_0.3_eV_of_the_conduction_band_bottom_percent": {"C 2p": 63, "S 3p": 16, "N 2p": 15, "I 5p": 1, "the rest": 5}, "shares_of_the_highest_filled_state_percent": {"I 5p": 72, "Ag 4d": 25, "C 2p": 1, "the rest": 2}, "shares_of_the_lowest_empty_state_percent": {"C 2p": 64, "S 3p": 15, "N 2p": 14, "I 5p": 1, "the rest": 5}}, "ground_state": {"method": "r²SCAN+rVV10", "program": "our DFT code", "energy_above_hull_meV_per_atom": 174, "magnetic_order": "none"}, "notes_on_the_results": {"notes": ["What a shell has below the lowest energy that is counted, as in the 2s bands of N, O and F, is left out, so its count can be short. That limit may run through a band here, so the marks and centres of N 2p and H 1s may depend on it.", "The remaining notes are on the crystal's structure and ground state.", "The ground state's band edges weren't searched for again with spin–orbit coupling, so its gap with that may be too wide."]}, "run_times": {"this_property": ["Our DFT code, r²SCAN+rVV10 single point with density of states (72 atoms, 36 k-points, 192-point k-mesh for the density of states): 6.4 min on 16 vCPUs (Intel Xeon)."]}}